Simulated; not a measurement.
{"formula": "YRh2GeSi", "space_group": "I4mm", "property": "plasma frequency and Fermi velocity", "method": {"name": "r²SCAN", "program": "The DFT code and BoltzTraP2 26.3.1", "known_error": "In our tests on 28 metals, its plasma frequencies missed the measured ones by 13% in the median and were mostly too high, most of all in the magnets Fe and FeSn, at 1.7 and 2.6 times the measured."}, "notes": ["BoltzTraP2 interpolated the bands from 264 irreducible k-points. The sums over the Fermi surface are at 300 K, without spin–orbit coupling. The plasma frequency is Drude's, unscreened. All electrons are taken to have one mean free path λ, which isn't calculated. Correlations that make electrons heavier are left out."], "values": {"plasma_frequency_eV": 4.19, "rms_fermi_velocity_1e5_m_per_s": 4.8, "resistivity_times_mean_free_path_1e-16_ohm_m2": 15.8, "lowest_plasma_frequency_eV": 3.58, "highest_plasma_frequency_eV": 5.19, "resistivity_times_mean_free_path_along_best_axis_1e-16_ohm_m2": 11.2, "resistivity_times_mean_free_path_along_worst_axis_1e-16_ohm_m2": 19.8}, "structure": {"cell": {"a": 4.072, "c": 10.134}, "sites": [["Y", "2a", 0, 0, 0], ["Rh", "4b", 0, 0.5, 0.2434], ["Ge", "2a", 0, 0, 0.3808], ["Si", "2a", 0, 0, 0.6256]], "relaxed_in": "r²SCAN", "starting_structure": "a calculated one from the Open Quantum Materials Database"}, "ground_state": {"method": "r²SCAN", "program": "dft", "energy_above_hull_meV_per_atom": 0, "magnetic_order": "none"}, "notes_on_the_results": {"notes": ["The plasma frequency is 3.58 eV in the ab plane and 5.19 along c, with a root mean square of 4.19. On their own k-mesh, these sums have 0.49 states per eV and atom at the Fermi level.", "The resistivity times λ is 19.8 × 10⁻¹⁶ Ω m² in the ab plane and 11.2 along c, with a harmonic mean of 15.8."]}, "run_times": {"this_property": ["r²SCAN single point with band energies, 3 runs (5 atoms, 512 k-points): from 9 s (bands at 89 k-points) to 22 s (bands at 320 k-points) on 4 vCPUs (AMD EPYC), summing to 49 s.", "BoltzTraP2, band interpolation and Boltzmann transport, 2 runs (5 atoms, 3 bands): 7 s (264 irreducible k-points) and 8 s (89 irreducible k-points) on 4 vCPUs (Intel Xeon).", "Together these used 4.3 vCPU-minutes."]}}